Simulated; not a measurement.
{"formula": "NiFeTe", "space_group": "P-3m1", "property": "relaxed structure and formation energy", "method": {"name": "r²SCAN+rVV10", "program": "dft", "known_error": "On layered crystals in our tests, it missed measured formation enthalpies by 0.08 eV per atom and volumes by 1.9% on average. Its competing phases and elements may have used any of our builds. Put on one zero, their energies agreed within 0.13 meV per atom in nine of ten, but about one magnetic run in fifty ended in another state."}, "notes": ["A learned potential took the relaxation's first steps, and DFT finished it. No distortion of lower symmetry was looked for, except any that an order of spins or orbitals brings, so the crystal may be unstable against one.", "The values with spin–orbit coupling rest on a further run, with no atom moved and the spins started along c. All the others leave it out.", "The hull is built from a list of measured and predicted phases of these elements, in the same method. Most of those were relaxed by a learned potential and then loosely by DFT, which in a few left the potential's cell as it was.", "In our tests the cohesive energies of 22 transition metals missed by 0.4 eV per atom on average, and a compound carries its elements' errors in proportion.", "The states at the Fermi level are averaged over about 0.1 eV.", "The formation energy is relative to ferromagnetic fcc Ni, ferromagnetic bcc Fe and trigonal Te.", "Our list of phases has no other structure of this formula, so none was compared.", "r²SCAN+rVV10 can give a metal moments that are too large, or that the real one lacks, and can choose the wrong order."], "structure": {"cell": {"a": 4.009, "c": 7.663}, "sites": [["Ni", "2c", 0, 0, 0.1608], ["Fe", "2d", "1/3", "2/3", 0.0571], ["Te", "2d", "1/3", "2/3", 0.7017]], "relaxed_in": "r²SCAN+rVV10", "before_relaxation": {"source": "a calculated one from the Alexandria database", "space_group": "P-3m1", "cell": {"a": 4.041, "c": 7.87}, "sites": [["Ni", "2c", 0, 0, 0.1583], ["Fe", "2d", "1/3", "2/3", 0.0503], ["Te", "2d", "1/3", "2/3", 0.711]]}}, "values": {"formation_energy_eV_per_atom": -0.134, "energy_above_hull_meV_per_atom": 28, "cohesive_energy_eV_per_atom": 4.25, "band_gap_eV": 0.0, "states_at_fermi_level_per_eV_per_atom": 0.53, "unenhanced_sommerfeld_coefficient_mJ_per_K2_per_mol_of_atoms": 1.24, "density_g_per_cm3": 7.54, "volume_Å3_per_atom": 17.77, "magnetic_order": "ferromagnetic", "kind_of_order_is_decided_in_this_method": true, "net_moment_μB_per_formula_unit": 3.3, "formation_energy_with_spin_orbit_eV_per_atom": -0.128, "band_gap_with_spin_orbit_eV": 0.0, "states_at_fermi_level_with_spin_orbit_per_eV_per_atom": 0.51, "dimensions_of_bonding": 2, "is_polar": false, "nearest_neighbours_Å": {"Ni–Fe": 2.45, "Ni–Te": 2.54}, "neighbours": {"Ni": "6 Fe (3 at 2.45 and 3 at 2.85 Å), 1 Ni at 2.46 Å and 3 Te at 2.54 Å", "Fe": "6 Ni (3 at 2.45 and 3 at 2.85 Å), 3 Fe at 2.47 Å and 4 Te (1 at 2.72 and 3 at 2.96 Å)", "Te": "3 Ni at 2.54 Å and 4 Fe (1 at 2.72 and 3 at 2.96 Å)"}, "lowest_mixture_of_other_formulas": [{"formula": "NiTe2", "space_group": "P-3m1", "share_of_atoms": 0.5, "formation_energy_eV_per_atom": -0.245, "structure_is_from": "the Materials Project"}, {"formula": "FeNi", "space_group": "P4/mmm", "share_of_atoms": 0.286, "formation_energy_eV_per_atom": -0.105, "structure_is_from": "the Materials Project"}, {"formula": "Fe8Ni", "space_group": "I4/mmm", "share_of_atoms": 0.214, "formation_energy_eV_per_atom": -0.045, "structure_is_from": "Alexandria"}], "energy_above_that_mixture_meV_per_atom": 28}, "notes_on_the_results": {"notes": ["Through its 3 Te, Ni shares edges with 3 Fe, and corners with 6 Ni (Ni–Te–Ni 104°) and 6 Fe. Through its 4 Te, Fe shares edges with 3 Ni and 3 Fe, and corners with 6 Ni and 6 Fe (Fe–Te–Fe 85°).", "The strongest bonds, judged by their lengths, form layers, and the shortest contact between those is Te–Te at 3.86 Å."]}, "run_times": {"relaxation_and_ground_state": ["The learned potential PET-OMat, first guess at the structure, which DFT may not use (6 atoms): 11 s on 4 vCPUs (AMD EPYC).", "r²SCAN+rVV10 single point, 8 runs (6 atoms): from 7 s (375 k-points, light settings) to 15 s (375 k-points, spin-polarised, light settings) on 4 vCPUs (AMD EPYC), summing to 88 s.", "r²SCAN+rVV10 single point, 7 runs (spin-polarised, light settings): from 7 s (12 atoms, 225 k-points) to 36 s (24 atoms, 144 k-points) on 16 vCPUs (AMD EPYC), summing to 1.9 min.", "r²SCAN+rVV10 relaxation, 8 runs (spin-polarised): from 12 s (6 atoms, 405 k-points, 5 steps) to 74 s (24 atoms, 90 k-points, 7 steps) on 16 vCPUs (AMD EPYC), summing to 3.6 min.", "r²SCAN+rVV10 single point with band energies (6 atoms, 1,176 k-points, bands at 257 k-points, spin-polarised): 12 s on 16 vCPUs (AMD EPYC).", "r²SCAN+rVV10 single point with density of states (6 atoms, 196 k-points, 1,568-point k-mesh for the density of states, spin-polarised): 10 s on 16 vCPUs (AMD EPYC).", "r²SCAN+rVV10+SOC single point with density of states (6 atoms, 196 k-points, 1,568-point k-mesh for the density of states): 22 s on 16 vCPUs (AMD EPYC).", "Together these used 1.8 vCPU-hours."]}}